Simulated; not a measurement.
{"formula": "La3Rh4Zn4", "space_group": "Immm", "property": "electric field gradients and quadrupole couplings", "method": {"name": "r²SCAN", "program": "dft", "known_error": "In our tests on 74 crystals, 83 quadrupole couplings of various elements lay typically 10% from the measured ones, and within 25% four times in five, though small ones can be far off."}, "notes": ["The gradients are for atoms at rest. Vzz is the tensor's principal value of largest size. A coupling is the size of eQVzz/h, for the isotope's tabulated quadrupole moment Q (Stone, IAEA, INDC(NDS)-0833, 2021). A site's number counts its element's sites in the structure's order."], "caution": "Some of these results are doubtful; see the notes after them.", "values": {"sites": {"La1": {"Vzz_1e21_V_per_m2": 3.91, "asymmetry": 0.14, "Vzz_axis": "along b", "isotope": "139La", "quadrupole_coupling_size_MHz": 19.5, "highest_NQR_line_MHz": 4.16}, "La2": {"Vzz_1e21_V_per_m2": -7.16, "asymmetry": 0.15, "Vzz_axis": "along a", "isotope": "139La", "quadrupole_coupling_size_MHz": 35.7, "highest_NQR_line_MHz": 7.63}, "Rh1": {"Vzz_1e21_V_per_m2": 8.65, "asymmetry": 0.09}, "Rh2": {"Vzz_1e21_V_per_m2": 7.1, "asymmetry": 0.21}, "Zn": {"Vzz_1e21_V_per_m2": -1.68, "asymmetry": 0.68, "isotope": "67Zn", "quadrupole_coupling_size_MHz": 4.95, "highest_NQR_line_MHz": 1.38}}}, "structure": {"cell": {"a": 4.137, "b": 7.302, "c": 14.204}, "sites": [["La", "2a", 0, 0, 0], ["La", "4j", 0.5, 0, 0.3749], ["Rh", "4h", 0, 0.1935, 0.5], ["Rh", "4i", 0, 0, 0.2234], ["Zn", "8l", 0, 0.3145, 0.3272]], "relaxed_in": "r²SCAN", "starting_structure": "a calculated one from the Alexandria database"}, "ground_state": {"method": "r²SCAN", "program": "dft", "energy_above_hull_meV_per_atom": 61, "magnetic_order": "none"}, "notes_on_the_results": {"notes": ["At Rh1, Rh2 and Zn, a coarser mesh of k-points may change the gradient by up to a quarter, or by 0.04 × 10²¹ V/m² where it is small."]}, "run_times": {"this_property": ["r²SCAN single point with electric field gradients (11 atoms, 1,024 k-points): 20 s on 16 vCPUs (AMD EPYC).", "r²SCAN single point with electric field gradients (11 atoms, 432 k-points): 35 s on 4 vCPUs (AMD EPYC).", "Together these used 7.7 vCPU-minutes."]}}